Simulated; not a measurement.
{"formula": "YInO3", "space_group": "P6_3cm", "property": "point defect", "of": {"defect": "Mg on Y's site", "site": ["Y", "2a", 0, 0, 0]}, "method": {"name": "DD-RSH-CAM supercell at one k-point, with the atoms relaxed from where r²SCAN left them after a search in PBEsol, and corrected for its size, with r²SCAN's changes of energy in a larger supercell of 210 atoms", "program": "VASP 6.6.1, with our DFT code for the band gap and the permittivities, and pydefect 0.10.1 for the correction", "known_error": "Four deep acceptors' levels were 0.4 to 1.2 eV deeper than measured; those tests had no larger supercell and no relaxation in the hybrid."}, "notes": ["This Mg has no valence electron left to give once the defect's charge is −1, so at +1 the further holes are on the host's atoms. Only the nearest neighbours are listed, so longer bonds may be left out. An element's sites are numbered in the order in which the structure lists them.", "The remaining notes are on the crystal's structure and ground state.", "The gap in r²SCAN is typically 20 to 30% too narrow, by our tests."], "caution": "Some of these results are doubtful; see the notes after them.", "structure": {"cell": {"a": 6.288, "c": 12.27}, "sites": [["Y", "2a", 0, 0, 0], ["Y", "4b", "1/3", "2/3", 0.0356], ["In", "6c", 0.3334, 0, 0.2702], ["O", "2a", 0, 0, 0.3022], ["O", "4b", "1/3", "2/3", 0.2422], ["O", "6c", 0.3059, 0, 0.0991], ["O", "6c", 0.3622, 0, 0.4397]], "relaxed_in": "r²SCAN", "starting_structure": "a measured one from the Crystallography Open Database"}, "values": {"host_band_gap_eV": 4.77, "stable_charges": [2, 1, 0, -1], "further_charges_may_be_stable": true, "transition_levels": [{"charges": "+2/+1", "above_valence_band_eV": 1.83, "below_conduction_band_eV": 2.94}, {"charges": "+1/0", "above_valence_band_eV": 1.87, "below_conduction_band_eV": 2.9}, {"charges": "0/-1", "above_valence_band_eV": 2.01, "below_conduction_band_eV": 2.76}], "capture_of_a_carrier": {"charge_before": 0, "captures": "electron", "zero_phonon_line_eV": 2.76, "relaxation_energy_eV": 1.39, "mean_phonon_energy_meV": 46, "huang_rhys_factor": 30.2, "classical_barrier_to_nonradiative_capture_eV": 0.34, "emission_peak_if_radiative_eV": 1.37, "emission_width_at_300_K_eV": 0.71}}, "ground_state": {"method": "r²SCAN", "program": "our DFT code", "energy_above_hull_meV_per_atom": 4, "magnetic_order": "none"}, "notes_on_the_results": {"notes": ["Charges from +3 to −1 were calculated, in a supercell of 90 atoms whose images lie 10.9 Å apart. There, at one mean-value k-point, away from Γ, VASP relaxed 52 defect structures with PBEsol, and then, with r²SCAN, the best at each charge that the defect held. A relaxation stops, often at its first step in the second functional, once it is predicted to gain under 4 meV more in the first or 8 meV in the second, and that gain is counted. One that runs out of steps may have up to 50 meV left. The size correction (after Kumagai and Oba) uses a static permittivity of 12.5 to 12.7 by axis. Each of two sites of Y had its own search through the charges. The numbers here are for the site Y1, on which the defect costs least in r²SCAN, to within 0.05 eV, at a charge of 0.", "VASP then relaxed the perfect cell and six of the defect's structures in DD-RSH-CAM, on the same lattice. The perfect cell's atoms moved by up to 0.02 Å, which gained 0.05 eV, and the defect's structures were given the same moves beforehand. The valence-band top is the perfect cell's highest level, moved by r²SCAN's step from its k-point to the true top. The gap of 4.77 eV is DD-RSH-CAM's by our DFT code on r²SCAN's structure, plus the 0.04 eV by which relaxing widened it at the cell's k-point. DD-RSH-CAM's share of exact exchange falls from 100% at short range to 25% at long range, which is the inverse of the crystal's electronic permittivity, and is half way between at 0.3 Å.", "With r²SCAN, VASP also relaxed the states that are stable or nearly so in a larger supercell, of 210 atoms whose images lie 13.8 Å apart, and corrected them likewise. That changed their energies by 0.00 eV at +2, −0.06 eV at +1, −0.02 eV at 0 and −0.02 eV at −1. DD-RSH-CAM wasn't run in that cell, and its energies at those charges are given the same changes.", "As the Fermi level rises through the gap, the defect's charge goes from +2 to +1, then 0, then −1. (+2/+1) lies 1.83 eV above the valence-band top and 2.94 eV below the conduction-band bottom. (+1/0) lies 1.87 eV above the valence-band top and 2.90 eV below the conduction-band bottom. (0/−1) lies 2.01 eV above the valence-band top and 2.76 eV below the conduction-band bottom.", "Counting from the valence-band top, the study from r²SCAN's energies, in HSE06's gap of 3.6 eV, has (+2/+1) at 0.77 eV; (+1/0) unsettled at 0.80 eV; (0/−1) at 1.17 eV. That puts (+2/+1) 2.80 eV and (0/−1) 2.39 eV below HSE06's conduction-band bottom. That study's energy at a charge of 0 isn't plain r²SCAN's, whose self-interaction tends to spread a carrier. The trapped hole's energy is taken from its orbital, as calculated in the same structure without that carrier.", "At a charge of −1, it has 3 O at 2.05 Å, where Y had 7 O at 2.28 to 2.45 Å (of which 4 O are now 2.63 to 3.01 Å away), and lies 0.4 Å off the site. At a charge of 0, with one unpaired electron and 85% of the atoms' spin on one O, it has 5 O at 1.96 to 2.53 Å, where Y had 7 O at 2.28 to 2.45 Å (of which 2 O are now 2.80 to 2.99 Å away), and lies 0.4 Å off the site. At a charge of +1, it has 6 O at 2.04 to 2.34 Å, where Y had 7 O at 2.28 to 2.45 Å (of which 1 O is now 3.32 Å away), and lies 0.4 Å off the site, and 2 O atoms have moved 0.9 to 1.0 Å off their sites, and two O have formed a bond of 1.47 Å. At a charge of +2, with one unpaired electron and 75% of the atoms' spin on one O, it has 5 O at 2.04 to 2.19 Å, where Y had 7 O at 2.28 to 2.45 Å (of which 2 O are now 2.77 to 2.96 Å away), and lies 0.6 Å off the site, and one O atom has moved 1.8 Å off its site, and two O have formed a bond of 1.44 Å.", "At a charge of +3 the run of a structure that isn't among the stable ones in r²SCAN didn't finish soundly, and is left out.", "The defect's own relaxation in DD-RSH-CAM gained 0.22 eV at +2, 0.12 eV at +1, 0.78 eV at 0 and 0.09 eV at −1. With self-interaction taken out, the study in r²SCAN traps a hole 1.17 eV from the valence-band top, at a charge of 0. Methods can differ by half an eV or more on such a carrier, even on one structure.", "At a charge of 0 the defect can capture an electron from the conduction-band bottom, which frees 2.76 eV. The atoms then move, by 3.5 amu^½ Å in mass-weighted distance, and give 1.39 eV to phonons, so the emission peaks at 1.37 eV. Of that relaxation, 0.30 eV is the correction for the cell's size, mostly for the ions' polarisation beyond it. The motion and its forces are only those within the cell. By the forces that set off that motion, the phonons' mean energy is 46 meV, and so the Huang–Rhys factor is 30. That makes the band 0.60 eV wide at half its height in the cold, and 0.71 eV at 300 K. The two states' parabolas cross 0.34 eV up, which is the classical barrier to capture without light. Any error in DD-RSH-CAM's gap passes into these energies. Stiff modes rule the phonons' mean energy, so the Huang–Rhys factor is a lower bound. This hybrid's light wasn't checked against measurement.", "The levels on the other site are only for information, and are from r²SCAN's energies in the first supercell, counted from HSE06's valence-band top. On Y2 it costs 0.11 eV less in mid-gap, and has (+2/+1) at 0.71 eV; (+1/0) at 0.85 eV; (0/−1) at 0.94 eV.", "The charges +1 and 0 are stable by 0.07 eV at most, which is within this method's error, so they may not all be stable. In our tests on nine oxides of Zn, Cd or main-group metals, DD-RSH-CAM's gap was always wider than the measured one, by 0.7 eV on average. So this gap may be too wide, and levels may lie nearer one edge or both than is given.", "The remaining notes are on the crystal's structure and ground state.", "Learned potentials relaxed some other structures of this formula and put them higher, and DFT didn't calculate them, so one may still be lower."]}, "run_times": {"this_property": ["Our DFT code, r²SCAN DFPT permittivity and Born charges with their ground state (30 atoms, 75 k-points, further k-points of its own for the field's response): 63 s on 4 vCPUs (AMD EPYC 9R45).", "Our DFT code, RPA@r²SCAN dielectric matrix at one q-point with its ground state (30 atoms, 4 k-points, 1,753 empty bands, 150 eV screening cutoff): 55 s on 16 vCPUs (AMD EPYC).", "Our DFT code, DD-RSH-CAM single point (30 atoms, 32 k-points): 67 s on 16 vCPUs (AMD EPYC).", "Our DFT code, DD-RSH-CAM's screened stand-in single point with band energies (30 atoms, 32 k-points, bands at 3 k-points): 1.9 min on 16 vCPUs (AMD EPYC).", "Our DFT code, r²SCAN single point (30 atoms, 32 k-points): 22 s on 4 vCPUs (Intel Xeon 6975P-C).", "Our DFT code, HSE06 single point with band energies (30 atoms, 32 k-points, bands at 3 k-points): 97 s on 16 vCPUs (AMD EPYC).", "Our DFT code, r²SCAN single point with band energies (30 atoms, 75 k-points, bands at 4 k-points): 42 s on 4 vCPUs (Intel Xeon Platinum 8488C).", "Our DFT code, r²SCAN DFPT Γ-point phonons, permittivity and Born charges with their ground state (30 atoms, 75 k-points, further k-points of its own for the field's response): 14 min on 4 vCPUs (Intel Xeon Platinum 8375C).", "pydefect, finite-size charge corrections, 81 runs: 2 to 6 s each on 4 vCPUs, summing to 3.8 min.", "Its runs, timed or not, include those on the perfect crystal, and the semilocal search for the defect's structures."]}}